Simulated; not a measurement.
{"material": "amorphous SiO₂/largely crystalline HfO₂ with an oxide layer of 75% Ca and 25% Sc", "family": "dipole layers between amorphous silica and largely crystalline hafnia", "design": {"dopant": "Ca", "codopant": "Sc", "share": 25}, "added_cations_1e14_per_cm2": {"Ca": 5.44, "Sc": 1.81}, "method": "Learned potentials made this structure. NEP89 quenched the two films, and PET-MAD relaxed them, and then, with every mass set to 25 u, melted the middle of the stack at 5000 K, held it at 3200 K for 4.5 ps, cooled it to 1400 K in 9 ps and then to 100 K, and relaxed it. r²SCAN at 500 eV (PAW, Γ point, dipole correction) then relaxed it for up to 12 steps, towards 0.12 eV/Å. Atoms tagged 0 stayed where the potentials put them, and those tagged 2 moved as one body. The undoped stacks' and crystalline oxides' values were calculated beforehand in the DFT code, with the same PAW files. A threshold shift is the vacuum step of a blank, which is the same stack with a layer of HfO₂, less this stack's.", "check_against_measurements": "This method missed its check: for six elements, differences between mean shifts were 0.32 V off, where 0.25 was allowed and predicting no change gives 0.44. That supports a large change's direction, and not its size. The other quantities are unchecked. No measured shift was compared for Ca. Measured with Sc alone, in other stacks: −0.05 V for a whole film of its oxide, with fixed charge taken out (Adachi et al., ECS Transactions 11(4), 157, 2007).", "limits": "There is no silicon channel, gate metal or fixed charge, and the layer was put at the interface by hand. The potentials have no explicit long-range electrostatics. PET-MAD's energies favour large dipoles more than r²SCAN's do, so it probably exaggerates differences between layers. The slab's free faces can set its gap. The melt's height is fixed by an assumed volume for each oxide, which the added thickness mostly repeats.", "note": "This is one small glass. Its step scatters from glass to glass by 0.6 to 1.2 V, depending on the layer, so only the mean of many is a prediction. A state's shares are as the DFT code divides it among the atoms, and another division would give other shares.", "zero_of_the_shifts": "The blank only adds HfO₂ to HfO₂, which should shift nothing, yet its vacuum step lies 0.26 ± 0.05 V from that of the stack with no layer, for an unknown cause. So the zero of these shifts is unsure by about that much, and those from the blank were mostly more negative than the measured ones.", "threshold_shift_of_all_cells_V": {"mean": -0.64, "standard_error": 0.078, "cells": 128, "mean_from_the_stack_with_no_layer": -0.376}, "r2SCAN": {"vacuum_step_hafnia_less_silica_eV": 0.901, "slab_gap_eV": 3.21, "highest_filled_state_shares": {"O": 0.95, "Si": 0.0, "Hf": 0.04, "Sc": 0.0, "Ca": 0.0}, "lowest_empty_state_shares": {"O": 0.68, "Si": 0.27, "Hf": 0.0, "Sc": 0.0, "Ca": 0.05}, "threshold_shift_V": -1.448, "largest_force_left_eV_per_angstrom": 0.065, "dopants": {"Ca": {"effective_coordination_number": 4.36, "oxygen_bond_angstrom": 2.301, "share_of_its_oxygens_on_Si": 0.5, "share_of_its_oxygens_on_Hf": 0.68}, "Sc": {"effective_coordination_number": 5.58, "oxygen_bond_angstrom": 2.108, "share_of_its_oxygens_on_Si": 0.1, "share_of_its_oxygens_on_Hf": 0.9}}, "Si_O_Si_bridges": 43, "oxygens_on_one_Si": 10, "O_O_bonds": 0}, "structure_from_the_learned_potentials": {"cell_angstrom": [10.5, 10.5, 29.0], "elements": "O O Si Si O O O O O Si O O O Si Si Si O O Si O Si O O Si O Si O Si O O O O O O O Si Si O Si O Si Si Si O O O Si Si O Si O O O O Si O O Si O O O O O O Si O O O O O Si O Hf O O O O Hf Hf Hf O O O O O Hf O Hf O Hf O O O O Hf Hf O O Hf O O O Hf Hf Hf O O O O Hf O O Hf O O Hf Hf O O O O O O O O Hf O Hf O O O O Hf O O O Hf Hf O Hf O O Hf O Sc Ca O O Ca O Sc Ca O O Ca O O Ca Ca O O", "tags": "01011100010100111110101100111011011000000010000101000001101110110101001122121222111121212111222212121112122211222112112212211112111212212221121211111111111111111", "positions_angstrom": [[4.548, 9.423, 6.49], [9.885, 3.494, 9.58], [1.286, 8.733, 9.1], [0.669, 2.556, 9.939], [1.916, 2.04, 13.402], [3.278, 1.463, 11.049], [8.358, 1.677, 8.661], [8.595, 7.397, 7.954], [8.01, 4.345, 7.766], [4.873, 7.235, 10.247], [7.079, 8.586, 6.001], [9.389, 8.084, 12.97], [4.397, 6.359, 8.877], [4.321, 5.8, 7.381], [2.352, 8.73, 11.722], [2.046, 1.149, 12.076], [8.609, 9.036, 9.896], [5.342, 6.074, 11.271], [9.099, 6.566, 12.404], [0.946, 1.65, 8.643], [9.278, 7.59, 9.446], [2.76, 8.645, 8.412], [6.604, 0.594, 10.102], [2.484, 1.977, 14.967], [8.089, 6.135, 5.775], [7.242, 4.876, 6.421], [2.395, 10.126, 12.626], [3.474, 2.698, 10.017], [6.061, 8.37, 10.159], [6.336, 0.711, 5.519], [7.505, 9.777, 12.109], [6.482, 2.097, 18.035], [6.229, 2.314, 7.558], [3.62, 8.033, 10.956], [10.132, 5.434, 12.882], [0.662, 1.818, 7.032], [0.393, 9.435, 6.425], [3.767, 2.085, 8.492], [6.037, 2.273, 5.96], [2.039, 2.406, 6.456], [8.977, 3.139, 8.23], [6.831, 1.205, 8.559], [8.35, 9.314, 13.44], [0.237, 0.528, 6.126], [6.647, 10.227, 7.938], [4.456, 2.57, 5.82], [3.451, 2.866, 7.075], [7.167, 9.571, 10.528], [1.895, 8.942, 5.983], [7.153, 6.932, 14.624], [9.952, 2.892, 6.947], [6.951, 3.549, 5.449], [3.434, 4.455, 7.357], [9.718, 8.455, 5.832], [8.378, 7.651, 6.367], [4.578, 3.707, 10.594], [2.011, 3.526, 10.112], [3.227, 8.516, 6.838], [9.299, 10.307, 14.254], [7.728, 6.162, 13.261], [0.673, 1.59, 11.248], [3.613, 6.975, 6.51], [5.991, 4.006, 12.928], [3.65, 4.839, 12.957], [6.135, 9.835, 6.44], [8.94, 6.616, 10.748], [0.512, 7.299, 9.276], [7.117, 8.552, 14.282], [0.296, 9.447, 8.038], [5.799, 5.492, 6.815], [4.924, 4.634, 11.931], [1.426, 9.391, 10.536], [1.445, 0.101, 22.021], [5.28, 8.855, 21.542], [6.415, 7.101, 19.906], [0.076, 0.104, 23.494], [1.197, 7.163, 19.734], [9.282, 1.85, 23.122], [1.444, 7.101, 22.02], [9.282, 8.849, 23.124], [3.78, 4.582, 16.574], [9.17, 3.56, 15.766], [6.398, 0.051, 19.761], [9.16, 7.089, 19.655], [5.325, 7.104, 23.5], [2.206, 7.335, 17.839], [8.136, 0.1, 23.55], [5.299, 5.295, 19.418], [2.557, 1.851, 21.738], [7.848, 7.018, 18.09], [1.17, 1.822, 17.944], [1.555, 7.223, 15.952], [0.077, 7.103, 23.495], [8.136, 3.601, 23.549], [4.029, 8.849, 23.125], [6.693, 7.101, 22.026], [3.922, 3.722, 19.24], [0.029, 5.356, 21.537], [2.435, 0.142, 18.194], [7.805, 1.851, 21.738], [3.618, 8.965, 17.568], [9.272, 5.509, 17.724], [4.764, 4.521, 14.896], [1.444, 3.601, 22.021], [4.99, 8.728, 19.348], [8.136, 7.1, 23.551], [5.325, 0.102, 23.499], [7.805, 5.352, 21.737], [4.06, 2.372, 14.847], [5.078, 1.942, 19.454], [7.807, 8.85, 21.738], [5.325, 3.602, 23.5], [4.029, 5.35, 23.126], [6.46, 0.205, 16.266], [1.209, 3.6, 19.844], [4.029, 1.849, 23.127], [7.611, 0.069, 18.092], [1.402, 5.304, 17.874], [0.03, 8.855, 21.538], [5.279, 5.355, 21.543], [3.899, 0.058, 19.588], [0.076, 3.602, 23.493], [2.884, 3.602, 23.549], [8.819, 8.905, 17.843], [8.962, 1.558, 17.66], [10.228, 1.852, 19.415], [3.808, 1.723, 17.631], [6.694, 0.1, 22.027], [9.116, 0.124, 19.712], [9.186, 3.59, 19.336], [6.312, 8.576, 17.851], [2.884, 0.1, 23.549], [10.419, 5.306, 19.4], [0.029, 1.856, 21.536], [2.558, 8.851, 21.734], [1.203, 0.118, 19.893], [9.281, 5.35, 23.123], [6.693, 3.601, 22.026], [5.278, 1.856, 21.542], [2.452, 3.546, 17.833], [1.072, 9.064, 17.898], [2.884, 7.1, 23.548], [10.199, 8.902, 19.433], [2.557, 5.351, 21.736], [5.47, 1.87, 16.313], [1.697, 5.495, 12.065], [1.659, 3.137, 15.762], [3.958, 6.889, 19.007], [0.072, 5.394, 15.873], [6.311, 3.588, 20.033], [8.08, 3.68, 17.53], [10.238, 1.578, 15.883], [8.109, 6.74, 15.88], [2.049, 0.507, 15.572], [0.978, 8.93, 14.618], [1.708, 7.647, 12.678], [6.37, 3.557, 15.588], [7.961, 3.847, 13.957], [5.284, 8.859, 15.933], [6.645, 5.314, 17.957], [5.618, 6.459, 14.894]]}, "structure_after_r2SCAN": {"cell_angstrom": [10.5, 10.5, 29.0], "elements": "O O Si Si O O O O O Si O O O Si Si Si O O Si O Si O O Si O Si O Si O O O O O O O Si Si O Si O Si Si Si O O O Si Si O Si O O O O Si O O Si O O O O O O Si O O O O O Si O Hf O O O O Hf Hf Hf O O O O O Hf O Hf O Hf O O O O Hf Hf O O Hf O O O Hf Hf Hf O O O O Hf O O Hf O O Hf Hf O O O O O O O O Hf O Hf O O O O Hf O O O Hf Hf O Hf O O Hf O Sc Ca O O Ca O Sc Ca O O Ca O O Ca Ca O O", "tags": "01011100010100111110101100111011011000000010000101000001101110110101001122121222111121212111222212121112122211222112112212211112111212212221121211111111111111111", "positions_angstrom": [[4.548, 9.423, 6.49], [9.864, 3.483, 9.582], [1.286, 8.733, 9.1], [0.662, 2.562, 9.931], [1.798, 1.936, 13.31], [3.301, 1.52, 11.011], [8.358, 1.677, 8.661], [8.595, 7.397, 7.954], [8.01, 4.345, 7.766], [4.888, 7.22, 10.245], [7.079, 8.586, 6.001], [9.352, 7.874, 12.692], [4.397, 6.359, 8.877], [4.321, 5.8, 7.381], [2.377, 8.726, 11.711], [2.062, 1.098, 11.979], [8.616, 8.986, 9.898], [5.38, 6.066, 11.252], [9.095, 6.348, 12.175], [0.946, 1.65, 8.643], [9.288, 7.553, 9.422], [2.76, 8.645, 8.412], [6.616, 0.592, 10.092], [2.532, 1.769, 14.785], [8.089, 6.135, 5.775], [7.242, 4.876, 6.421], [2.575, 10.134, 12.507], [3.456, 2.741, 9.979], [6.05, 8.38, 10.145], [6.336, 0.711, 5.519], [7.541, 9.791, 12.074], [6.52, 1.647, 17.575], [6.229, 2.314, 7.558], [3.603, 7.967, 10.933], [10.166, 5.255, 12.653], [0.662, 1.818, 7.032], [0.393, 9.435, 6.425], [3.767, 2.085, 8.492], [6.037, 2.273, 5.96], [2.039, 2.406, 6.456], [8.977, 3.139, 8.23], [6.831, 1.205, 8.559], [8.381, 9.082, 13.298], [0.237, 0.528, 6.126], [6.647, 10.227, 7.938], [4.456, 2.57, 5.82], [3.451, 2.866, 7.075], [7.179, 9.557, 10.511], [1.895, 8.942, 5.983], [7.191, 6.625, 14.307], [9.952, 2.892, 6.947], [6.951, 3.549, 5.449], [3.434, 4.455, 7.357], [9.718, 8.455, 5.832], [8.378, 7.651, 6.367], [4.576, 3.782, 10.417], [1.988, 3.54, 10.077], [3.227, 8.516, 6.838], [9.368, 9.972, 14.171], [7.706, 5.885, 12.918], [0.667, 1.527, 11.173], [3.613, 6.975, 6.51], [6.04, 3.786, 12.659], [3.732, 4.726, 12.876], [6.135, 9.835, 6.44], [8.898, 6.433, 10.537], [0.512, 7.299, 9.276], [7.127, 8.242, 13.998], [0.296, 9.447, 8.038], [5.799, 5.492, 6.815], [4.976, 4.579, 11.816], [1.421, 9.38, 10.534], [1.44, -0.314, 21.522], [5.275, 8.44, 21.043], [6.425, 6.683, 19.394], [0.072, -0.311, 22.995], [1.204, 6.825, 19.238], [9.277, 1.435, 22.623], [1.44, 6.686, 21.521], [9.277, 8.434, 22.625], [3.931, 4.34, 16.487], [9.199, 3.18, 15.328], [6.402, -0.387, 19.266], [9.173, 6.699, 19.191], [5.32, 6.689, 23.001], [2.266, 6.889, 17.42], [8.132, -0.315, 23.051], [5.286, 4.869, 18.9], [2.552, 1.436, 21.239], [7.848, 6.63, 17.654], [1.175, 1.43, 17.547], [1.696, 6.675, 15.504], [0.073, 6.688, 22.996], [8.132, 3.186, 23.05], [4.025, 8.434, 22.626], [6.689, 6.686, 21.528], [3.916, 3.271, 18.978], [0.025, 4.941, 21.038], [2.456, -0.244, 17.702], [7.8, 1.436, 21.239], [3.636, 8.563, 17.109], [9.248, 5.085, 17.283], [4.827, 4.262, 14.773], [1.44, 3.186, 21.522], [5.013, 8.342, 18.878], [8.132, 6.685, 23.052], [5.321, -0.312, 23.0], [7.801, 4.937, 21.238], [4.078, 2.186, 14.527], [5.102, 1.528, 18.992], [7.803, 8.435, 21.239], [5.321, 3.188, 23.002], [4.024, 4.935, 22.628], [6.443, -0.193, 15.767], [1.205, 3.202, 19.382], [4.025, 1.434, 22.628], [7.623, -0.361, 17.604], [1.393, 4.927, 17.501], [0.026, 8.44, 21.039], [5.274, 4.94, 21.044], [3.905, -0.334, 19.103], [0.072, 3.187, 22.994], [2.88, 3.186, 23.05], [8.861, 8.49, 17.336], [8.972, 1.14, 17.182], [10.188, 1.416, 18.948], [3.831, 1.393, 17.205], [6.69, -0.315, 21.528], [9.093, -0.309, 19.225], [9.194, 3.17, 18.871], [6.333, 8.191, 17.356], [2.88, -0.315, 23.05], [10.374, 4.912, 18.945], [0.025, 1.44, 21.037], [2.554, 8.436, 21.235], [1.19, -0.358, 19.37], [9.276, 4.936, 22.624], [6.688, 3.186, 21.528], [5.274, 1.441, 21.044], [2.431, 3.168, 17.62], [1.084, 8.66, 17.267], [2.879, 6.685, 23.049], [10.236, 8.501, 18.92], [2.552, 4.936, 21.237], [5.518, 1.479, 15.878], [1.804, 5.55, 12.221], [1.737, 2.936, 15.574], [3.965, 6.504, 18.583], [0.119, 4.944, 15.504], [6.357, 3.194, 19.505], [8.051, 3.289, 17.09], [10.28, 1.276, 15.47], [8.232, 6.378, 15.465], [2.155, 0.26, 15.328], [0.894, 8.603, 14.786], [1.718, 7.691, 12.697], [6.442, 3.212, 15.268], [8.004, 3.537, 13.574], [5.219, 8.491, 15.48], [6.655, 4.93, 17.452], [5.665, 6.188, 14.635]]}, "run_times": ["melt and quench of 2 cells with the learned potential PET-MAD, 64 runs (161 atoms): 2,062 to 7,058 s each on 4 vCPUs (AMD EPYC, Intel Xeon).", "r²SCAN relaxation, 128 runs (161 atoms): 92 to 856 s each on 16 vCPUs (AMD EPYC, Intel Xeon).", "HSE06 single point, 4 runs (161 atoms): 427 to 442 s each on 16 vCPUs (AMD EPYC)."]}